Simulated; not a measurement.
{"formula": "CaAlB3O7", "space_group": "Cmme", "property": "infrared spectrum", "method": {"name": "r²SCAN, from the harmonic vibrations at Γ and the Born charges", "program": "dft", "known_error": "In our tests of r²SCAN on 200 measured infrared and Raman lines of 41 crystals, half of the frequencies were within 1.6% and nine in ten within 7%, soft ones worst, but no intensity was compared with a measurement."}, "notes": ["By symmetry, the optical modes are 8Ag + 6B1g + 7B2g + 9B3g, seen in Raman spectra alone; 12B1u + 11B2u + 9B3u, seen in infrared spectra alone; and 7Au, seen in neither.", "The lines are at their harmonic, transverse frequencies. Stability away from Γ wasn't calculated. Intensities are areas, averaged over directions and for a mole of the formula as it's written. A relative one has the largest as 100, and is null where symmetry forbids the line. Brackets give the direction of the field that is absorbed. Only the main shares of the kinetic energy are given. A line with no motion named may still stretch bonds.", "The remaining notes are on the crystal's structure and ground state.", "The gap in r²SCAN is typically 20 to 30% too narrow, by our tests."], "caution": "Some of these results are doubtful; see the notes after them.", "values": {"infrared_active_lines": 32, "strongest_line_cm-1": 1242, "its_intensity_km_per_mol": 2142, "total_intensity_km_per_mol": 10766, "highest_polar_longitudinal_frequency_cm-1": 1400, "lines": [{"frequency_cm-1": 107, "symmetry": "B3u (∥ a)", "relative_intensity": 6, "raman_active": false, "kinetic_energy": "Ca 89%"}, {"frequency_cm-1": 139, "symmetry": "B2g", "relative_intensity": null, "raman_active": true, "kinetic_energy": "O 85%, B 15%"}, {"frequency_cm-1": 145, "symmetry": "Au", "relative_intensity": null, "raman_active": false, "kinetic_energy": "Ca 96%"}, {"frequency_cm-1": 152, "symmetry": "B1u (∥ c)", "relative_intensity": 5, "raman_active": false, "kinetic_energy": "Ca 86%"}, {"frequency_cm-1": 189, "symmetry": "B2u (∥ b)", "relative_intensity": 14, "raman_active": false, "kinetic_energy": "Ca 79%, O 16%"}, {"frequency_cm-1": 192, "symmetry": "B3u (∥ a)", "relative_intensity": 4, "raman_active": false, "kinetic_energy": "Ca 72%, O 23%"}, {"frequency_cm-1": 224, "symmetry": "B1u (∥ c)", "relative_intensity": 2, "raman_active": false, "kinetic_energy": "Ca 79%"}, {"frequency_cm-1": 248, "symmetry": "B3u (∥ a)", "relative_intensity": 5, "raman_active": false, "kinetic_energy": "O 74%, Ca 19%"}, {"frequency_cm-1": 281, "symmetry": "Au", "relative_intensity": null, "raman_active": false, "kinetic_energy": "O 61%, Al 35%"}, {"frequency_cm-1": 285, "symmetry": "B1g", "relative_intensity": null, "raman_active": true, "kinetic_energy": "O 92%"}, {"frequency_cm-1": 295, "symmetry": "B2u (∥ b)", "relative_intensity": 0, "raman_active": false, "kinetic_energy": "O 49%, Al 38%"}, {"frequency_cm-1": 307, "symmetry": "B1u (∥ c)", "relative_intensity": 0, "raman_active": false, "kinetic_energy": "O 57%, Al 28%"}, {"frequency_cm-1": 326, "symmetry": "B1g", "relative_intensity": null, "raman_active": true, "kinetic_energy": "O 90%"}, {"frequency_cm-1": 337, "symmetry": "B3u (∥ a)", "relative_intensity": 9, "raman_active": false, "kinetic_energy": "Al 70%, O 23%"}, {"frequency_cm-1": 343, "symmetry": "B2g", "relative_intensity": null, "raman_active": true, "kinetic_energy": "O 99%"}, {"frequency_cm-1": 349, "symmetry": "Ag", "relative_intensity": null, "raman_active": true, "kinetic_energy": "O 83%, B 17%"}, {"frequency_cm-1": 354, "symmetry": "B3g", "relative_intensity": null, "raman_active": true, "kinetic_energy": "O 83%, B 17%"}, {"frequency_cm-1": 364, "symmetry": "B1g", "relative_intensity": null, "raman_active": true, "kinetic_energy": "O 81%, B 19%"}, {"frequency_cm-1": 369, "symmetry": "Au", "relative_intensity": null, "raman_active": false, "kinetic_energy": "Al 52%, O 30%, B 16%"}, {"frequency_cm-1": 375, "symmetry": "B2g", "relative_intensity": null, "raman_active": true, "kinetic_energy": "O 90%"}, {"frequency_cm-1": 404, "symmetry": "B3u (∥ a)", "relative_intensity": 0, "raman_active": false, "kinetic_energy": "O 92%"}, {"frequency_cm-1": 436, "symmetry": "B2u (∥ b)", "relative_intensity": 0, "raman_active": false, "kinetic_energy": "O 50%, Al 40%"}, {"frequency_cm-1": 438, "symmetry": "B3g", "relative_intensity": null, "raman_active": true, "kinetic_energy": "O 69%, B 31%"}, {"frequency_cm-1": 446, "symmetry": "B1u (∥ c)", "relative_intensity": 19, "raman_active": false, "kinetic_energy": "O 65%, Al 29%"}, {"frequency_cm-1": 457, "symmetry": "B3g", "relative_intensity": null, "raman_active": true, "kinetic_energy": "O 98%"}, {"frequency_cm-1": 466, "symmetry": "B2u (∥ b)", "relative_intensity": 7, "raman_active": false, "kinetic_energy": "Al 60%, O 33%"}, {"frequency_cm-1": 472, "symmetry": "B1u (∥ c)", "relative_intensity": 29, "raman_active": false, "kinetic_energy": "O 47%, Al 41%"}, {"frequency_cm-1": 479, "symmetry": "Ag", "relative_intensity": null, "raman_active": true, "kinetic_energy": "O 94%"}, {"frequency_cm-1": 484, "symmetry": "Au", "relative_intensity": null, "raman_active": false, "kinetic_energy": "O 92%"}, {"frequency_cm-1": 521, "symmetry": "B3u (∥ a)", "relative_intensity": 4, "raman_active": false, "kinetic_energy": "O 96%"}, {"frequency_cm-1": 525, "symmetry": "B2g", "relative_intensity": null, "raman_active": true, "kinetic_energy": "O 91%"}, {"frequency_cm-1": 546, "symmetry": "B1u (∥ c)", "relative_intensity": 0, "raman_active": false, "kinetic_energy": "O 66%, Al 32%"}, {"frequency_cm-1": 587, "symmetry": "B2g", "relative_intensity": null, "raman_active": true, "kinetic_energy": "O 55%, B 45%"}, {"frequency_cm-1": 591, "symmetry": "Ag", "relative_intensity": null, "raman_active": true, "kinetic_energy": "O 94%"}, {"frequency_cm-1": 595, "symmetry": "B1u (∥ c)", "relative_intensity": 4, "raman_active": false, "kinetic_energy": "O 57%, Al 27%, B 16%"}, {"frequency_cm-1": 610, "symmetry": "B3g", "relative_intensity": null, "raman_active": true, "kinetic_energy": "O 80%, B 20%"}, {"frequency_cm-1": 613, "symmetry": "B2u (∥ b)", "relative_intensity": 0, "raman_active": false, "kinetic_energy": "O 66%, Al 27%"}, {"frequency_cm-1": 633, "symmetry": "B3u (∥ a)", "relative_intensity": 27, "raman_active": false, "kinetic_energy": "O 74%, B 26%"}, {"frequency_cm-1": 641, "symmetry": "B2u (∥ b)", "relative_intensity": 11, "raman_active": false, "kinetic_energy": "O 75%, B 24%"}, {"frequency_cm-1": 647, "symmetry": "Au", "relative_intensity": null, "raman_active": false, "kinetic_energy": "O 99%"}, {"frequency_cm-1": 666, "symmetry": "Ag", "relative_intensity": null, "raman_active": true, "kinetic_energy": "O 98%"}, {"frequency_cm-1": 686, "symmetry": "B1g", "relative_intensity": null, "raman_active": true, "kinetic_energy": "B 51%, O 49%"}, {"frequency_cm-1": 734, "symmetry": "B3u (∥ a)", "relative_intensity": 89, "raman_active": false, "kinetic_energy": "B 51%, O 47%", "motion": "stretches B–O"}, {"frequency_cm-1": 736, "symmetry": "B3g", "relative_intensity": null, "raman_active": true, "kinetic_energy": "O 57%, B 43%", "motion": "stretches B–O"}, {"frequency_cm-1": 750, "symmetry": "B1g", "relative_intensity": null, "raman_active": true, "kinetic_energy": "O 71%, B 29%", "motion": "stretches B–O"}, {"frequency_cm-1": 750, "symmetry": "B2u (∥ b)", "relative_intensity": 58, "raman_active": false, "kinetic_energy": "O 45%, B 40%", "motion": "stretches B–O"}, {"frequency_cm-1": 755, "symmetry": "Au", "relative_intensity": null, "raman_active": false, "kinetic_energy": "O 62%, B 36%"}, {"frequency_cm-1": 773, "symmetry": "B2g", "relative_intensity": null, "raman_active": true, "kinetic_energy": "O 62%, B 38%", "motion": "stretches B–O"}, {"frequency_cm-1": 773, "symmetry": "B1u (∥ c)", "relative_intensity": 1, "raman_active": false, "kinetic_energy": "O 75%, B 21%"}, {"frequency_cm-1": 792, "symmetry": "B3g", "relative_intensity": null, "raman_active": true, "kinetic_energy": "O 80%, B 20%"}, {"frequency_cm-1": 803, "symmetry": "B2u (∥ b)", "relative_intensity": 7, "raman_active": false, "kinetic_energy": "O 79%, B 16%"}, {"frequency_cm-1": 833, "symmetry": "Ag", "relative_intensity": null, "raman_active": true, "kinetic_energy": "O 89%"}, {"frequency_cm-1": 858, "symmetry": "B1u (∥ c)", "relative_intensity": 0, "raman_active": false, "kinetic_energy": "O 80%"}, {"frequency_cm-1": 912, "symmetry": "Ag", "relative_intensity": null, "raman_active": true, "kinetic_energy": "O 76%, B 24%"}, {"frequency_cm-1": 936, "symmetry": "B2u (∥ b)", "relative_intensity": 72, "raman_active": false, "kinetic_energy": "O 55%, B 45%", "motion": "stretches B–O"}, {"frequency_cm-1": 940, "symmetry": "B3g", "relative_intensity": null, "raman_active": true, "kinetic_energy": "O 57%, B 43%", "motion": "stretches B–O"}, {"frequency_cm-1": 973, "symmetry": "B1g", "relative_intensity": null, "raman_active": true, "kinetic_energy": "B 83%, O 17%", "motion": "stretches B–O"}, {"frequency_cm-1": 986, "symmetry": "B1u (∥ c)", "relative_intensity": 0, "raman_active": false, "kinetic_energy": "B 57%, O 41%", "motion": "stretches B–O"}, {"frequency_cm-1": 996, "symmetry": "Au", "relative_intensity": null, "raman_active": false, "kinetic_energy": "O 56%, B 38%", "motion": "stretches B–O"}, {"frequency_cm-1": 1004, "symmetry": "B3u (∥ a)", "relative_intensity": 12, "raman_active": false, "kinetic_energy": "B 88%", "motion": "stretches B–O"}, {"frequency_cm-1": 1012, "symmetry": "B2g", "relative_intensity": null, "raman_active": true, "kinetic_energy": "B 82%, O 18%", "motion": "stretches B–O"}, {"frequency_cm-1": 1020, "symmetry": "B1u (∥ c)", "relative_intensity": 4, "raman_active": false, "kinetic_energy": "B 77%, O 21%", "motion": "stretches B–O"}, {"frequency_cm-1": 1031, "symmetry": "Ag", "relative_intensity": null, "raman_active": true, "kinetic_energy": "B 60%, O 40%", "motion": "stretches B–O"}, {"frequency_cm-1": 1120, "symmetry": "B3g", "relative_intensity": null, "raman_active": true, "kinetic_energy": "B 62%, O 38%", "motion": "stretches B–O"}, {"frequency_cm-1": 1132, "symmetry": "B2u (∥ b)", "relative_intensity": 3, "raman_active": false, "kinetic_energy": "B 59%, O 39%", "motion": "stretches B–O"}, {"frequency_cm-1": 1180, "symmetry": "B2u (∥ b)", "relative_intensity": 6, "raman_active": false, "kinetic_energy": "B 59%, O 40%", "motion": "stretches B–O"}, {"frequency_cm-1": 1200, "symmetry": "Ag", "relative_intensity": null, "raman_active": true, "kinetic_energy": "B 74%, O 26%", "motion": "stretches B–O"}, {"frequency_cm-1": 1214, "symmetry": "B3g", "relative_intensity": null, "raman_active": true, "kinetic_energy": "B 61%, O 39%", "motion": "stretches B–O"}, {"frequency_cm-1": 1242, "symmetry": "B1u (∥ c)", "relative_intensity": 100, "raman_active": false, "kinetic_energy": "B 77%, O 22%", "motion": "stretches B–O"}]}, "structure": {"cell": {"a": 7.958, "b": 11.718, "c": 4.368}, "sites": [["Ca", "4e", 0.25, 0.25, 0], ["Al", "4c", 0, 0, 0], ["B", "4b", 0.25, 0, 0.5], ["B", "8m", 0, 0.1367, 0.4578], ["O", "4g", 0, 0.25, 0.329], ["O", "8m", 0, 0.1313, 0.7762], ["O", "16o", 0.1465, 0.073, 0.3]], "relaxed_in": "r²SCAN", "starting_structure": "a measured one from the Crystallography Open Database"}, "ground_state": {"method": "r²SCAN", "program": "dft", "energy_above_hull_meV_per_atom": 0, "magnetic_order": "none"}, "notes_on_the_results": {"notes": ["The second strongest line, at 734 cm⁻¹, is 89% as strong as the strongest, so a small error could make them change places.", "The Born charges, as means over directions and each element's atoms, are 2.56 for Ca, 2.97 for Al, 2.42 for B and −1.83 for O."]}, "run_times": {"this_property": ["r²SCAN DFPT Γ-point phonons, permittivity and Born charges with their ground state (24 atoms, 54 k-points, 54-point k-mesh for the density and further k-points of its own for the field's response): 28 s on 16 vCPUs (AMD EPYC)."]}}